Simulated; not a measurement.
{"formula": "La2CuRuO6", "space_group": "C2/m", "property": "magnetic ground state among collinear orders", "method": {"name": "r²SCAN", "program": "dft", "known_error": "On oxides and halides that come out as metals without a U in our tests, it told rightly whether a magnet has a net moment or is an antiferromagnet in 25 of 44, and gave moments to 32 of 38 that have no magnetic order. Its competing phases and elements may have used any of our builds. Put on one zero, their energies agreed within 0.13 meV per atom in nine of ten, but about one magnetic run in fifty ended in another state."}, "notes": ["The moments are spins alone, and a site's is that within a sphere whose radius is about 0.4 of its atom's shortest bond. That holds only a third to three quarters of a 4d or 5d ion's spin.", "A label such as O1 counts that element's sites, in the structure's order.", "r²SCAN binds monovalent Cu in oxides too weakly against divalent Cu and the metal, by about 0.1 eV for each Cu atom in our test against measurement. So it makes Cu₂O unstable against CuO and Cu, though the real one is stable.", "Without a U, r²SCAN can turn an insulating oxide or halide with moments into a metal.", "r²SCAN can give a metal moments that are too large, or that the real one lacks, and can choose the wrong order."], "caution": "Some of these results are doubtful; see the notes after them.", "structure": {"cell": {"a": 9.943, "b": 5.426, "c": 5.588, "beta": 123.96}, "sites": [["La", "4i", 0.2508, 0, 0.7401], ["Cu", "2a", 0, 0, 0], ["Ru", "2d", 0, 0.5, 0.5], ["O", "4i", 0.2659, 0, 0.1722], ["O", "8j", 0.0545, 0.2511, 0.3085]], "relaxed_in": "r²SCAN", "starting_structure": "a calculated one from the Alexandria database"}, "values": {"magnetic_order": "ferromagnetic", "kind_of_order_is_decided_in_this_method": false, "net_moment_μB_per_formula_unit": 3.0, "magnetisation_T": 0.28, "site_moments_μB": {"Cu": 0.51, "Ru": 1.29, "O1": 0.08, "O2": 0.14}, "spin_polarisation_at_fermi_level_percent": -100, "whole_band_gap_of_the_insulating_spin_eV": 2.62, "list_of_orders": [{"order": "parallel spins", "energy_meV_per_magnetic_atom": 0}, {"order": "spins opposed in none of the Cu–Ru pairs at 3.89 Å and all at 4.12 Å", "energy_meV_per_magnetic_atom": 7.8}, {"order": "spins opposed in half of the Cu–Ru pairs at 3.89 Å and all at 4.12 Å", "energy_meV_per_magnetic_atom": 16.6}, {"order": "spins opposed in 1/4 of the Cu–Ru pairs at 3.89 Å and half at 4.12 Å", "energy_meV_per_magnetic_atom": 17.1}, {"order": "Cu opposed to Ru (spins opposed in all of the Cu–Ru pairs at 3.89 Å and all at 4.12 Å)", "energy_meV_per_magnetic_atom": 61}]}, "ground_state": {"method": "r²SCAN", "program": "dft", "energy_above_hull_meV_per_atom": 29}, "notes_on_the_results": {"notes": ["By their coarse meshes of k-points, the list's energies can be several meV off.", "The polarisation is averaged over about 0.1 eV, and is negative since it favours the minority spin.", "The magnetic order is undecided, since the lowest states are too close to rank with confidence. One of them has opposed spins and no net moment, and the values are for another. The pairs that O bridges at over 140° are Cu–O–Ru at 3.89 Å (154°) and 4.12 Å (151°).", "This is the lowest state found from 11 collinear starts. The list's distances and energies, per Cu or Ru atom, are from rougher runs with fewer k-points, on the structure relaxed from parallel spins. With the two compared states relaxed and with the full k-points, the best other state (spins opposed in half of the pairs at 3.89 Å and all at 4.12 Å) lies 0.8 meV per Cu or Ru atom higher. The gap depends on the order: in r²SCAN and on the same k-points, another state, with opposed spins and no net moment, has a gap of 0.24 eV. The list leaves out further states, from +17.1 up.", "The best other state, which lay at +16.6 meV per Cu or Ru atom in the rougher runs, has relaxed into a structure that differs from the ground state's by a strain of up to 2.3% and shifts of up to 0.12 Å. A start with parallel spins that is relaxed from there reaches no clearly lower form.", "It is a half-metal, with its gap in the majority spin.", "The ground state leaves out spin–orbit coupling, which is strong on Ru, and can change or remove the moments, and with them the order and any gap."]}}